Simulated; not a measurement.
{"formula": "PtTiS4", "space_group": "C2/m", "property": "effective masses", "method": {"name": "r²SCAN+rVV10 without spin–orbit coupling or phonons, as the bare bands' conductivity masses, averaged over each edge's carriers at 300 K", "program": "The DFT code and BoltzTraP2 26.3.1"}, "notes": ["The layers lie in the bc plane.", "A carrier's mass is the harmonic mean over directions.", "The distance to the next band is the least at one k-point, among the states within 0.1 eV of the edge.", "Spin–orbit coupling on its heavy atoms can change the masses markedly.", "Coordinates of k are in the reciprocal axes of the conventional cell."], "caution": "Some of these results are doubtful; see the notes after them.", "structure": {"cell": {"a": 12.703, "b": 3.473, "c": 5.854, "beta": 115.46}, "sites": [["Pt", "2a", 0, 0, 0], ["Ti", "2d", 0, 0.5, 0.5], ["S", "4i", 0.1222, 0, 0.449], ["S", "4i", 0.3803, 0, 0.0444]], "relaxed_in": "r²SCAN+rVV10", "starting_structure": "a calculated one from the Open Quantum Materials Database"}, "values": {"electron_mass_mₑ": 0.52, "electron_masses_by_direction_mₑ": {"at 11° from c": 0.27, "along b": 0.61, "at 11° from the normal to the bc plane": 2.0}, "electron_mass_within_layers_mₑ": 0.38, "electron_density_of_states_mass_mₑ": 1.7, "effective_density_of_conduction_states_at_300_K_per_cm3": 5.7e+19, "conduction_bottom_at": "near k = (1.14, 0.26, −0.25)", "distance_to_the_next_conduction_band_eV": 0.8, "hole_mass_mₑ": 0.86, "hole_masses_by_direction_mₑ": {"at 2° from a": 0.36, "along b": 2.1, "at 2° from the normal to the ab plane": 3.9}, "hole_mass_within_layers_mₑ": 1.6, "hole_density_of_states_mass_mₑ": 2.0, "effective_density_of_valence_states_at_300_K_per_cm3": 6.9e+19, "valence_top_at": "zone-boundary point k = (0, 0, 0.5)", "distance_to_the_next_valence_band_eV": 0.17}, "ground_state": {"method": "r²SCAN+rVV10", "program": "dft", "energy_above_hull_meV_per_atom": 81, "magnetic_order": "none"}, "notes_on_the_results": {"notes": ["HSE06 puts the valence top at Γ, so the holes' masses may differ from these.", "The gap of these bands, 0.44 eV, is well under HSE06's with spin–orbit coupling, 1.17, so a light band's mass is probably too light.", "The remaining notes are on the crystal's structure and ground state.", "In r²SCAN+rVV10, a gap as narrow as this crystal's is often half the real one, or less."], "on_the_method": {"known_error": "These bands' gap is far from HSE06's, which our tests don't cover, and a light band's mass can then be off by a factor of two or more."}}, "run_times": {"this_property": ["r²SCAN+rVV10 single point with band energies, 2 runs (6 atoms, 192 k-points): 7 s (bands at 1 k-point) and 11 s (bands at 121 k-points) on 4 vCPUs (AMD EPYC).", "r²SCAN+rVV10 single point with band energies, 4 runs (6 atoms, 192 k-points): from 4 s (bands at 285 k-points) to 7 s (bands at 251 k-points) on 16 vCPUs (AMD EPYC), summing to 23 s.", "BoltzTraP2, band interpolation and Boltzmann transport (6 atoms, 5 bands, 617 irreducible k-points): 9 s on 4 vCPUs (AMD EPYC).", "Together these used 7.9 vCPU-minutes."]}}